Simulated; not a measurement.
{"formula": "Sn4As3", "space_group": "R-3m", "property": "the optical frequencies, with the atoms that move in each", "method": {"name": "lattice dynamics at Γ, starting from the crystal as relaxed in LDA", "program": "our DFT code", "run_in": "LDA", "as_run": ["Our DFT code calculated the vibrations at Γ by perturbation theory in LDA, for the relaxed crystal."], "in_general": "The harmonic frequencies at the zone centre of the primitive cell are calculated in the ground state's own method and magnetic order, for a metal or an insulator. They leave out the longitudinal shift, anharmonicity and the rest of the zone, so they can't show that a crystal is stable. Against 15 or more crystals' measurements, r²SCAN's and HSE06's highest frequency was typically 2 or 3% off, more if soft. Our DFT code gives the force constants, or VASP the forces on displaced atoms, from which our own scripts take them. The scripts impose the crystal's symmetry and the acoustic sum rule, and find the modes."}, "notes": ["Our DFT code calculated the vibrations at Γ by perturbation theory in LDA, for the relaxed crystal."], "values": {"lowest_optical_vibration_at_Γ_in_cm⁻¹": 56, "highest_vibration_at_Γ_without_the_longitudinal_shift_in_cm⁻¹": 168}, "structure": {"cell": {"a": 4.051, "c": 35.523}, "sites": [["Sn", "6c", 0, 0, 0.1361], ["Sn", "6c", 0, 0, 0.2886], ["As", "3a", 0, 0, 0], ["As", "6c", 0, 0, 0.4293]], "relaxed_in": "LDA", "starting_structure": "a calculated one from the Materials Project"}, "notes_on_the_results": {"notes": ["Optical vibrations at Γ in cm⁻¹, each with the element that has the largest share of its kinetic energy: 56 (×2, 80% Sn), 58 (×2, 74% Sn), 81 (73% Sn), 86 (66% Sn), 91 (×2, 92% Sn), 117 (73% As), 117 (×2, 74% As), 136 (76% Sn), 141 (×2, 67% As), 155 (×2, 74% As), 156 (58% Sn), 168 (68% As).", "Each element's frequency in cm⁻¹, if one of its atoms moved in every primitive cell, all in step, with the other atoms held, as a root mean square over sites and directions: Sn 95 and As 122. The root mean square of all the frequencies at Γ, with the three acoustic ones as zero, is 108 cm⁻¹."]}, "run_times": {"this_calculation": ["Our DFT code, LDA DFPT Γ-point phonons with their ground state (7 atoms, 675 k-points): 4.3 min on 16 vCPUs (AMD EPYC)."]}}